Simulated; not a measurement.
{"formula": "TiIn", "space_group": "P4/mmm", "property": "relaxed structure and formation energy", "method": {"name": "r²SCAN", "program": "dft", "known_error": "On alloys and other crystals with few anions or none in our tests, it missed measured formation enthalpies by 0.05 eV per atom and volumes by 1.5% on average. Its competing phases and elements may have used any of our builds. Put on one zero, their energies agreed within 0.13 meV per atom in nine of ten, but about one magnetic run in fifty ended in another state."}, "notes": ["A learned potential took the relaxation's first steps, and DFT finished it. No distortion of lower symmetry was looked for, except any that an order of spins or orbitals brings, so the crystal may be unstable against one.", "In our tests the cohesive energies of 22 transition metals missed by 0.4 eV per atom on average, and a compound carries its elements' errors in proportion.", "The states at the Fermi level are averaged over about 0.1 eV.", "The formation energy is relative to ω-Ti (lower in r²SCAN than its usual form) and tetragonal In.", "Our list of phases has no other structure of this formula, so none was compared.", "The relaxed crystal is itself among the listed phases, one from the Materials Project."], "caution": "Some of these results are doubtful; see the notes after them.", "structure": {"cell": {"a": 2.981, "c": 4.355}, "sites": [["Ti", "1a", 0, 0, 0], ["In", "1d", 0.5, 0.5, 0.5]], "relaxed_in": "r²SCAN", "before_relaxation": {"source": "a calculated one from the Materials Project", "space_group": "P4/mmm", "cell": {"a": 2.983, "c": 4.267}, "sites": [["Ti", "1a", 0, 0, 0], ["In", "1d", 0.5, 0.5, 0.5]]}}, "values": {"formation_energy_eV_per_atom": -0.263, "energy_above_hull_meV_per_atom": 0, "cohesive_energy_eV_per_atom": 3.8, "band_gap_eV": 0.0, "states_at_fermi_level_per_eV_per_atom": 0.38, "unenhanced_sommerfeld_coefficient_mJ_per_K2_per_mol_of_atoms": 0.89, "density_g_per_cm3": 6.98, "volume_Å3_per_atom": 19.35, "magnetic_order": "antiferromagnetic", "kind_of_order_is_decided_in_this_method": true, "net_moment_μB_per_formula_unit": 0.0, "dimensions_of_bonding": 3, "is_polar": false, "nearest_neighbours_Å": {"In–In": 2.98, "Ti–Ti": 2.98}, "neighbours": {"Ti": "4 Ti at 2.98 Å and 8 In at 3.03 Å [cuboctahedron]", "In": "4 In at 2.98 Å and 8 Ti at 3.03 Å [cuboctahedron]"}, "lowest_mixture_of_other_formulas": [{"formula": "Ti2In", "space_group": "I4/mmm", "share_of_atoms": 0.562, "formation_energy_eV_per_atom": -0.227, "structure_is_from": "OQMD"}, {"formula": "Ti2In5", "space_group": "P4/mbm", "share_of_atoms": 0.438, "formation_energy_eV_per_atom": -0.251, "structure_is_from": "the Materials Project"}], "energy_above_that_mixture_meV_per_atom": -25}, "notes_on_the_results": {"notes": ["The hull is built from a list of measured and predicted phases of these elements, in the same method. Most of those were relaxed by a learned potential and then loosely by DFT, which in a few left the potential's cell as it was. Where a further search of such a phase's structure and magnetic order ended lower and lowers the hull, that result counts.", "Only some starts reach its moments, and DFT often gives such a metal moments that the real one lacks, so this one's may not be real.", "In its magnetic order, a distortion strains the crystal by up to 0.5%, which is averaged out in the structure that is given."]}, "run_times": {"relaxation_and_ground_state": ["r²SCAN single point, 25 runs: from 4 s (2 atoms, 1,600 k-points, light settings) to 14 s (8 atoms, 384 k-points, spin-polarised, light settings) on 4 vCPUs (AMD EPYC), summing to 2.8 min.", "r²SCAN relaxation, 7 runs: from 13 s (2 atoms, 2,304 k-points, spin-polarised, 5 steps) to 19 s (2 atoms, 2,268 k-points, spin-polarised, 5 steps) on 4 vCPUs (AMD EPYC), summing to 1.7 min.", "r²SCAN relaxation, 4 runs (4 atoms, spin-polarised): from 6 s (490 k-points, 5 steps) to 18 s (3,200 k-points, 4 steps) on 16 vCPUs, summing to 50 s.", "r²SCAN single point with band energies (4 atoms, 3,200 k-points, bands at 430 k-points, spin-polarised): 20 s on 16 vCPUs (AMD EPYC).", "Together these used 36 vCPU-minutes."]}}